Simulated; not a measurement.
{"formula": "Lu2GeO5", "space_group": "P2_1/c", "property": "lattice thermal conductivity", "of": {"temperature_K": 300}, "method": {"name": "the phonons' Boltzmann equation with three-phonon, four-phonon and isotope scattering, and wave-like tunnelling between branches, on forces from r²SCAN", "program": "The DFT code, phono3py 4.13 and FourPhonon 1.3, with our own scripts for the force constants", "known_error": "In our test of r²SCAN near 300 K on 44 crystals that are bonded in three dimensions, it lay typically 13% above single crystals' measured values and 50% above polycrystals', and one in ten was off by a factor of 2."}, "notes": ["The crystal is taken as perfectly ordered, and any mixing of its elements on one kind of site, as in a solid solution, would usually lower the conductivity, and greatly if their masses differ widely.", "The conductivity is a mean over directions, for the perfect lattice as it is at 0 K, whether or not that survives to this temperature.", "The force constants were fitted to the forces in 70 randomly displaced supercells, with Born charges found by perturbation theory with r²SCAN.", "The strongest bonds set the cubic forces' share, which says little of a loosely held atom.", "The carriers' medians are weighted by the heat that each mode carries, and that of the free path needn't be the product of the other two. These medians follow whichever modes still carry the heat, so more scattering can raise them.", "Branches are counted from the lowest at each wavevector.", "The phonons' mesh has 175 wavevectors, and a listed mode's share of the heat is that of all its equivalent wavevectors together. The modes nearest Γ also stand for the longer waves that the mesh misses, so their shares, and those of the lowest frequencies, depend on the mesh.", "Tunnelling between branches is in the conductivity, and is left out of the shares of the heat and of the medians.", "An element's sites are numbered in the order in which the structure lists them.", "Wavevectors q are in the reciprocal axes of the conventional cell.", "The remaining notes are on the crystal's structure and ground state.", "The gap in r²SCAN is typically 20 to 30% too narrow, by our tests."], "structure": {"cell": {"a": 9.167, "b": 6.793, "c": 6.652, "beta": 98.05}, "sites": [["Lu", "4e", 0.0324, 0.1193, 0.2262], ["Lu", "4e", 0.3478, 0.1433, 0.9744], ["Ge", "4e", 0.3002, 0.6039, -0.0203], ["O", "4e", 0.1073, 0.648, 0.969], ["O", "4e", 0.1049, 0.1196, 0.9115], ["O", "4e", 0.281, 0.0672, 0.2734], ["O", "4e", 0.3632, 0.0744, 0.6583], ["O", "4e", 0.404, 0.6835, 0.4853]], "relaxed_in": "r²SCAN", "starting_structure": "a calculated one from the Open Quantum Materials Database"}, "values": {"conductivity_W_per_m_K": 3.2, "conductivity_by_axis_W_per_m_K": {"a": 2.9, "b": 3.7, "c": 3.1}, "isotopically_pure_conductivity_W_per_m_K": 3.2, "conductivity_in_100_nm_grains_W_per_m_K": 2.2, "conductivity_by_axis_within_one_100_nm_grain_W_per_m_K": {"a": 1.8, "b": 2.5, "c": 2.2}, "frequency_below_which_heat_is_carried_in_100_nm_grains_cm-1": {"50%": 56, "90%": 178}, "percent_of_heat_by_the_lowest_three_branches_in_100_nm_grains": 62, "lattice_thermal_diffusivity_mm2_per_s": 1.3, "isochoric_heat_capacity_MJ_per_m3_K": 2.48, "heat_carriers": {"median_free_path_nm": 47, "median_speed_km_per_s": 2.6, "median_lifetime_ps": 16, "percent_of_heat_capacity_that_carries_half_the_heat": 0.4}, "frequency_below_which_heat_is_carried_cm-1": {"50%": 42, "90%": 129}, "percent_of_heat_by_frequency_cm-1": {"0 to 25": 15, "25 to 50": 42, "50 to 75": 21, "75 to 100": 6, "100 to 125": 5, "125 to 150": 3, "150 to 175": 1, "175 to 200": 1, "200 to 225": 0, "225 to 250": 0, "over 250": 5}, "percent_of_heat_by_branch": {"1": 30, "2": 29, "3": 15, "4": 4, "5": 1, "6": 1, "7 to 96": 19}, "modes_that_carry_the_most_heat": [{"branch": 2, "at": "q = (1/5, 0, 0)", "equivalent_wavevectors": 2, "frequency_cm-1": 23, "speed_km_per_s": 3.0, "lifetime_ps": 82, "percent_of_heat": 4.7}, {"branch": 3, "at": "q = (0, 1/5, 0)", "equivalent_wavevectors": 2, "frequency_cm-1": 57, "speed_km_per_s": 5.1, "lifetime_ps": 17, "percent_of_heat": 4.2}, {"branch": 1, "at": "q = (1/5, 0, −1/7)", "equivalent_wavevectors": 2, "frequency_cm-1": 29, "speed_km_per_s": 3.0, "lifetime_ps": 68, "percent_of_heat": 3.8}, {"branch": 2, "at": "q = (0, 1/5, 0)", "equivalent_wavevectors": 2, "frequency_cm-1": 30, "speed_km_per_s": 3.0, "lifetime_ps": 43, "percent_of_heat": 3.7}, {"branch": 2, "at": "q = (0, 0, 1/7)", "equivalent_wavevectors": 2, "frequency_cm-1": 21, "speed_km_per_s": 2.9, "lifetime_ps": 67, "percent_of_heat": 3.6}, {"branch": 1, "at": "q = (0, 0, 1/7)", "equivalent_wavevectors": 2, "frequency_cm-1": 16, "speed_km_per_s": 2.6, "lifetime_ps": 81, "percent_of_heat": 3.6}, {"branch": 1, "at": "q = (1/5, 1/5, 0)", "equivalent_wavevectors": 4, "frequency_cm-1": 31, "speed_km_per_s": 2.6, "lifetime_ps": 36, "percent_of_heat": 3.5}, {"branch": 1, "at": "q = (1/5, 0, 0)", "equivalent_wavevectors": 2, "frequency_cm-1": 13, "speed_km_per_s": 1.6, "lifetime_ps": 200, "percent_of_heat": 3.5}], "heat_capacity_weighted_anharmonic_linewidth_percent_of_frequency": 2.4, "cubic_forces_at_classical_thermal_displacements_percent_of_harmonic": 15, "four_phonon_percent_of_heat_carrying_phonons_scattering": 8, "tunnelling_percent_of_conductivity": 13}, "ground_state": {"method": "r²SCAN", "program": "dft", "energy_above_hull_meV_per_atom": 13, "magnetic_order": "none"}, "notes_on_the_results": {"notes": ["The conductivity would be 9% higher without four-phonon scattering, and unchanged in the relaxation-time approximation.", "Our own correction for the longest sound waves, which phono3py's mesh samples poorly, gives 18% of the conductivity.", "The grains' walls are taken to scatter every phonon. The conductivity in grains includes 0.42 W/(m K) of tunnelling, which was calculated again with the walls' scattering added to the modes' widths. The values by axis within one grain include tunnelling.", "Tunnelling isn't calculated again for the mean values without four-phonon scattering and with one isotope of each element, but is held at 0.42 W/(m K).", "By the fitted force constants, the lowest optical mode at Γ is 63 cm⁻¹, moving the atoms mostly along c, with 71% of its kinetic energy on Lu (65% on Lu2), 18% on Ge and 11% on O; and the lowest mode of the waves that double the cell, at q = (1/2, 0, 0), is 23 cm⁻¹, moving the atoms mostly along c, with 73% of its kinetic energy on Lu (39% on Lu1 and 34% on Lu2), 13% on Ge and 13% on O. Under 40 cm⁻¹ the fit can be off by tens of cm⁻¹, and can hide a weak instability. A mode can be low because its atoms are heavy, so these shares needn't show which atom is held most loosely.", "A separate calculation of its harmonic spectrum, by frozen waves, found no imaginary mode at its own wavevectors."]}, "run_times": {"this_property": ["Drawing of randomly displaced supercells: 4 s on 4 vCPUs (AMD EPYC).", "r²SCAN single point, 74 runs: from 13 s (160 atoms, 1 k-point) to 80 s (160 atoms, 6 k-points) on 16 vCPUs (AMD EPYC), summing to 37 min.", "r²SCAN DFPT permittivity and Born charges with their ground state (32 atoms, 24 k-points, further k-points of its own for the field's response): 55 s on 16 vCPUs (AMD EPYC).", "phono3py and FourPhonon, phonon Boltzmann transport with three-phonon scattering and randomly sampled four-phonon processes, after a fit of force constants to given forces (32 atoms, 175 three-phonon q-points): 11 min on 16 vCPUs (AMD EPYC).", "Together these used 13 vCPU-hours."]}}